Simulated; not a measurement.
{"formula": "BiPuCl6", "space_group": "R-3", "property": "band gap", "method": {"name": "HSE06, without phonons or spin–orbit coupling", "program": "dft", "known_error": "We have no test on such magnets, and in our tests on four magnetic dioxides of actinides HSE06 missed the measured gap by 0.3 eV on average."}, "notes": ["The least direct gap is taken within one spin.", "Spin–orbit coupling, which is left out, may narrow this gap.", "In our tests on 266 insulators with bismuth, it took 0.45 eV off the gap in the median, and up to 1.7.", "HSE06 with spin–orbit coupling isn't set up here for magnets.", "Coordinates of k are in the reciprocal axes of the conventional cell.", "The remaining notes are on the crystal's structure and ground state.", "A partly filled 5f shell has several states in r²SCAN, and a calculation can end in one that is up to 0.1 eV per atom above the lowest, with another gap and another ranking of the magnetic orders.", "r²SCAN puts the filled 5f levels of plutonium too high and the empty ones too low, so the real gap may be much wider than r²SCAN's, as it was by 1.5 to 2 eV in our tests of three dioxides.", "The ground state's two gaps alone don't show whether spin–orbit coupling has inverted the bands.", "r²SCAN+rVV10 can choose the wrong magnetic order, or give one to a crystal that really has none."], "caution": "The crystal's structure or ground state is in some doubt; see the notes after the results.", "values": {"band_gap_eV": 3.28, "gap_type": "indirect", "valence_top_at": "zone-boundary point k = (0, 0, 1.5)", "conduction_bottom_at": "zone-boundary point k = (0, 0.5, 1)", "least_direct_gap_eV": 3.51, "least_direct_gap_at": "zone-boundary point k = (0, 0.5, 1)", "band_gap_with_spin_orbit_eV": null}, "structure": {"cell": {"a": 6.553, "c": 18.723}, "sites": [["Bi", "3a", 0, 0, 0], ["Pu", "3b", 0, 0, 0.5], ["Cl", "18f", 0.0004, 0.3204, 0.2505]], "relaxed_in": "r²SCAN+rVV10", "starting_structure": "a calculated one from the Alexandria database"}, "ground_state": {"method": "r²SCAN+rVV10", "program": "dft", "energy_above_hull_meV_per_atom": 59, "band_gap_eV": 1.0, "band_gap_with_spin_orbit_eV": 0.74, "magnetic_order": "ferromagnetic", "kind_of_order_is_decided_in_this_method": false}, "notes_on_the_results": {"notes": ["Both edges belong to the majority spin.", "The remaining notes are on the crystal's structure and ground state.", "The ground state's moments on plutonium are the spins alone, without the orbital moments that spin–orbit coupling brings. The real moments on plutonium, and their order, may be quite different, or they may vanish.", "The magnetic order is undecided, since the lowest states are too close to rank with confidence.", "A distortion to a lower symmetry strains the crystal by up to 0.5% and shifts atoms by up to 0.01 Å, which is averaged out in the structure that is given."]}, "run_times": {"this_property": ["HSE06 single point with band energies, 2 runs (8 atoms, 48 k-points, bands at 4 k-points, spin-polarised): 3.8 to 4.2 min each on 16 vCPUs (Intel Xeon).", "PBEsol+U single point, 2 runs (8 atoms, 12 k-points, spin-polarised): 12 to 76 s each on 4 vCPUs (Intel Xeon).", "PBEsol+U search for the lowest filling of the orbitals (8 atoms, 12 k-points, spin-polarised, light settings): 89 s on 4 vCPUs (Intel Xeon).", "Together these used 2.3 vCPU-hours."]}}